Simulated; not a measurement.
{"formula": "Re2P", "space_group": "Pnma", "property": "the elastic constants, and the bulk, shear and Young's moduli", "method": {"name": "small strains, starting from the crystal as relaxed in optB88-vdW", "program": "VASP 6.6.1", "run_in": "optB88-vdW", "as_run": ["VASP strained the relaxed crystal, in optB88-vdW."], "in_general": "The cell is strained slightly along each independent direction, its atoms are relaxed, and the elastic constants are read from the stresses, in the ground state's own method and magnetic order. The moduli are Hill's means for a dense polycrystal at 0 K. They say how a perfect crystal gives at first, and nothing of when it yields or breaks. Our DFT code, VASP or ABINIT gives the forces and stresses, and our own scripts fit the constants to them. Outside our DFT code they also relax the atoms, and they correct VASP's stress for its cutoff."}, "notes": ["VASP strained the relaxed crystal, in optB88-vdW."], "values": {"bulk_modulus_in_GPa": 289, "shear_modulus_in_GPa": 176, "Young's_modulus_in_GPa": 438}, "structure": {"cell": {"a": 5.572, "b": 2.969, "c": 10.149}, "sites": [["Re", "4c", 0.1472, 0.25, 0.2128], ["Re", "4c", 0.1735, 0.25, 0.935], ["P", "4c", 0.0973, 0.25, 0.6027]], "relaxed_in": "optB88-vdW", "starting_structure": "a measured one from the Crystallography Open Database"}, "notes_on_the_results": {"notes": ["Elastic constants in GPa (atoms relaxed under strains of about 2%, x along a and y in the plane of a and b): C₁₁ = 607, C₁₂ = 198, C₁₃ = 182, C₂₂ = 481, C₂₃ = 150, C₃₃ = 479, C₄₄ = 194, C₅₅ = 173, C₆₆ = 168.", "A polycrystal, by Hill's mean: bulk modulus 289 GPa, shear modulus 176 GPa, Young's modulus 438 GPa, Poisson's ratio 0.25."]}, "run_times": {"this_calculation": ["The learned potential PET-OMat, finite-difference Hessian to precondition DFT's relaxation, 6 runs (12 atoms): 10 to 12 s each on 4 vCPUs (AMD EPYC), summing to 65 s.", "VASP, optB88-vdW relaxation in a fixed cell for the elastic constants, 6 runs (12 atoms, 1,254 k-points): from 32 min to 65 min (both of those: 3 steps) on 16 vCPUs (AMD EPYC), summing to 4.6 h.", "Together these used 73 vCPU-hours."]}}